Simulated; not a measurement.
{"formula": "Ca7CuPt2O12", "space_group": "C2", "property": "magnetic ground state among collinear orders", "method": {"name": "r²SCAN", "program": "dft", "known_error": "On insulators without a U in our tests, it told rightly whether a magnet has a net moment or is an antiferromagnet in 124 of 135, missed measured ordered moments by 0.4 μB on average, and gave an order to 9 of 22 that really have none."}, "notes": ["The moments are spins alone, and a site's is that within a sphere whose radius is about 0.4 of its atom's shortest bond.", "A label such as O2 counts that element's sites, in the structure's order.", "The values with spin–orbit coupling rest on a further run, with no atom moved and the spins started along c. All the others leave it out.", "r²SCAN binds monovalent Cu in oxides too weakly against divalent Cu and the metal, by about 0.1 eV for each Cu atom in our test against measurement. So it makes Cu₂O unstable against CuO and Cu, though the real one is stable."], "caution": "Some of these results are doubtful; see the notes after them.", "structure": {"cell": {"a": 9.145, "b": 9.31, "c": 6.487, "beta": 91.09}, "sites": [["Ca", "2a", 0, 0, 0], ["Ca", "2a", 0, 0.3581, 0], ["Ca", "2b", 0, 0.2104, 0.5], ["Ca", "4c", 0.1807, 0.6836, 0.1341], ["Ca", "4c", 0.1867, 0.5416, 0.6322], ["Cu", "2b", 0, 0.8037, 0.5], ["Pt", "4c", 0.246, 0.8693, 0.75], ["O", "4c", 0.0641, 0.4741, 0.3034], ["O", "4c", 0.0557, 0.7646, 0.793], ["O", "4c", 0.1359, 0.0519, 0.6868], ["O", "4c", 0.1372, 0.1878, 0.1823], ["O", "4c", 0.2131, 0.8038, 0.4561], ["O", "4c", 0.2374, 0.4273, 0.9505]], "relaxed_in": "r²SCAN", "starting_structure": "a measured one from the Crystallography Open Database"}, "values": {"magnetic_order": "ferromagnetic", "kind_of_order_is_decided_in_this_method": false, "net_moment_μB_per_formula_unit": 1.0, "magnetisation_T": 0.042, "site_moments_μB": {"Cu": 0.62, "O2": 0.09, "O5": 0.09}, "with_spin_orbit": {"sizes_of_spin_moments_μB": {"Cu": 0.62}, "net_spin_moment_μB_per_formula_unit": 1.0}, "without_it_on_the_same_k_points": {"sizes_of_spin_moments_μB": {"Cu": 0.63}, "net_spin_moment_μB_per_formula_unit": 1.0}, "list_of_orders": [{"order": "spins opposed in all of the Cu–Cu pairs at 6.49 Å and all at 6.53 Å", "energy_meV_per_magnetic_atom": -0.8}, {"order": "spins opposed in all of the Cu–Cu pairs at 6.49 Å and half at 6.53 Å", "energy_meV_per_magnetic_atom": -0.7}, {"order": "spins opposed in all of the Cu–Cu pairs at 6.49 Å and none at 6.53 Å", "energy_meV_per_magnetic_atom": -0.6}, {"order": "spins opposed in none of the Cu–Cu pairs at 6.49 Å and all at 6.53 Å", "energy_meV_per_magnetic_atom": -0.2}, {"order": "parallel spins", "energy_meV_per_magnetic_atom": 0}]}, "ground_state": {"method": "r²SCAN", "program": "dft", "energy_above_hull_meV_per_atom": 15}, "notes_on_the_results": {"notes": ["By their coarse meshes of k-points, the list's energies can be several meV off.", "The lowest orders that were compared lie within 1 meV per magnetic atom of each other, so in this method the crystal would order only below about 10 K, if at all, unless other pairs of spins couple more strongly.", "The magnetic order is undecided, since the lowest states are too close to rank with confidence. One of them has opposed spins and no net moment, and the values are for another.", "No state is clearly lower than this one, of those found from seven collinear starts. The list's distances and energies, per Cu, are from rougher runs with fewer k-points, on the structure relaxed from parallel spins. With the full k-points, and relaxed only where that promised a gain, the best other state lies 0.7 meV per Cu lower. That is so slight that parallel spins are shown by convention. The gap depends on the order: in r²SCAN and on the same k-points, another state, with opposed spins and no net moment, has a gap that is 0.10 eV wider. The list leaves out further states, from −0.1 up.", "Without a U, the gap in r²SCAN of a compound with moments on an open d shell can be several times too narrow."]}}